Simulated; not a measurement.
{"formula": "K3Na2SnP3", "space_group": "Cmce", "property": "Mössbauer parameters", "of": {"nucleus": "119Sn"}, "method": {"name": "r²SCAN+rVV10", "program": "dft", "known_error": "In our tests its isomer shifts missed 27 measured ones by 0.12 mm/s on average, and its splittings were typically a quarter off, and too large for tin(II)."}, "notes": ["The parameters are for atoms at rest. Velocities are for the γ ray of 23.87 keV. The splitting has the sign of eQVzz, for the excited level's tabulated quadrupole moment Q of −132 mb (Stone, IAEA, INDC(NDS)-0833, 2021).", "The isomer shift is against CaSnO₃ or SnO₂, from the density at the nucleus by a straight line that is fitted to the measured shifts of 27 sites. How well it ranks similar crystals hasn't been tested.", "Spin–orbit coupling is left out, which can move the gradients at and beside Sn. In our tests it moved some heavy elements' by next to nothing, and Bi's in Bi₂Se₃ by over half.", "The remaining notes are on the crystal's structure and ground state.", "The gap in r²SCAN+rVV10 is typically 20 to 30% too narrow, by our tests."], "values": {"sites": {"Sn": {"isomer_shift_mm_per_s": 1.58, "quadrupole_splitting_mm_per_s": 0.66, "Vzz_1e21_V_per_m2": -7.3, "asymmetry": 0.77, "Vzz_axis": "at 33° to its shortest bond (to P)"}}}, "structure": {"cell": {"a": 19.827, "b": 6.617, "c": 14.904}, "sites": [["K", "8f", 0, 0.2359, 0.1802], ["K", "16g", 0.1673, 0.228, 0.8239], ["Na", "8d", 0.0808, 0, 0], ["Na", "8d", 0.2446, 0, 0], ["Sn", "8d", 0.4114, 0, 0], ["P", "8f", 0, 0.2043, 0.407], ["P", "16g", 0.1583, 0.2205, 0.604]], "relaxed_in": "r²SCAN+rVV10", "starting_structure": "a calculated one from the Materials Project"}, "ground_state": {"method": "r²SCAN+rVV10", "program": "dft", "energy_above_hull_meV_per_atom": 0, "magnetic_order": "none"}, "notes_on_the_results": {"notes": ["By Löwdin's projections, Sn's valence shell holds 1.26 s and 2.39 p electrons, of which the p orbital along the axis of Vzz holds 0.82 electrons, and the two across it 0.78 each on average. These counts move charge from anions to cations, so they compare only between sites with like neighbours, and to about 0.03 electron. In our tests an imbalance of under 0.2 electron followed the gradient poorly. In a few test crystals an s electron was worth about +3.6 mm/s of shift, and a p electron −0.4."]}, "run_times": {"this_property": ["r²SCAN+rVV10 single point with electric field gradients (36 atoms, 48 k-points): 30 s on 16 vCPUs (AMD EPYC).", "r²SCAN+rVV10 single point (36 atoms, 48 k-points): 47 s on 16 vCPUs (AMD EPYC).", "Together these used 21 vCPU-minutes."]}}